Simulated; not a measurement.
{"formula": "Nd4MgRu", "space_group": "F-43m", "property": "plasma frequency and Fermi velocity", "method": {"name": "r²SCAN", "program": "Our DFT code and BoltzTraP2 26.3.1", "known_error": "In our tests on 28 metals, its plasma frequencies missed the measured ones by 13% in the median and were mostly too high, most of all in the magnets Fe and FeSn, at 1.7 and 2.6 times the measured."}, "notes": ["BoltzTraP2 interpolated the bands from 45 irreducible k-points. The sums over the Fermi surface are at 300 K, without spin–orbit coupling. The plasma frequency is Drude's, unscreened. All electrons are taken to have one mean free path λ, which isn't calculated. Correlations that make electrons heavier are left out.", "The remaining notes are on the crystal's structure and ground state.", "Nd is calculated as trivalent, with its 4f electrons held in the core, so their moment and levels are left out. Its PAW file is pslibrary's, regenerated with an added f projector that was set by agreement with VASP."], "values": {"plasma_frequency_eV": 1.16, "rms_fermi_velocity_1e5_m_per_s": 1.33, "resistivity_times_mean_free_path_1e-16_ohm_m2": 58.7}, "structure": {"cell": {"a": 14.105}, "sites": [["Nd", "16e", 0.0938, 0.0938, 0.0938], ["Nd", "24f", 0.3117, 0, 0], ["Nd", "24g", 0.5616, 0.25, 0.25], ["Mg", "16e", 0.328, 0.328, 0.328], ["Ru", "16e", 0.8873, 0.8873, 0.8873]], "relaxed_in": "r²SCAN", "starting_structure": "a calculated one from the Materials Project"}, "ground_state": {"method": "r²SCAN", "program": "our DFT code", "energy_above_hull_meV_per_atom": 0, "magnetic_order_without_4f_moments": "none"}, "notes_on_the_results": {"notes": ["On their own k-mesh, these sums have 0.84 states per eV and atom at the Fermi level."]}, "run_times": {"this_property": ["Our DFT code, r²SCAN single point with band energies, 5 runs (24 atoms, 4×4×4 k-mesh): from 16 s (bands at 10 k-points) to 2.7 min (bands at 320 k-points) on 16 vCPUs (AMD EPYC), summing to 6.6 min.", "BoltzTraP2, band interpolation and Boltzmann transport, 3 runs (24 atoms): from 3 s (13 bands, 10 irreducible k-points) to 3 s (13 bands, 45 irreducible k-points) on 4 vCPUs (AMD EPYC), summing to 9 s.", "Together these used 1.8 vCPU-hours."]}}